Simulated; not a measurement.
{"formula": "TiIrGa", "space_group": "P-62m", "property": "electron–phonon coupling and superconductivity", "method": {"name": "An attempt at harmonic phonons and their coupling to the electrons by linear response in r²SCAN, without spin–orbit coupling, and then at the isotropic Eliashberg equations, with an assumed μ* of 0.13, the conventional value (arXiv:cond-mat/9604124), which we take at the phonons' root mean square energy", "program": "dft"}, "notes": ["The DFT code relaxed the crystal again in r²SCAN, where its volume is the same. Linear response gave its harmonic phonons and their coupling to the electrons, on a mesh that stands for a supercell 12 Å wide. The electrons' smearing of 0.4 eV, with which the phonons were calculated, can hide a weak charge-density wave. For the sums over the Fermi surface, the phonons and their coupling were interpolated onto a much denser mesh.", "Spin–orbit coupling is left out, which may matter with Ir."], "caution": "Some of these results are doubtful; see the notes after them.", "structure": {"cell": {"a": 7.228, "c": 2.981}, "sites": [["Ti", "3f", 0.38, 0, 0], ["Ir", "1a", 0, 0, 0], ["Ir", "2d", "1/3", "2/3", 0.5], ["Ga", "3g", 0.7114, 0, 0.5]], "relaxed_in": "r²SCAN", "starting_structure": "a calculated one from the Alexandria database"}, "values": {"electron_phonon_coupling_lambda": null, "superconducting_temperature_K": null}, "ground_state": {"method": "r²SCAN", "program": "dft", "energy_above_hull_meV_per_atom": 0, "magnetic_order": "none"}, "notes_on_the_results": {"notes": ["No value is given. It is a semimetal or a poor metal, with a plasma energy of 1.4 eV in r²SCAN, whose few carriers depend too much on the functional and the mesh.", "The run's numbers follow all the same. They may be far off.", "Coupling: λ = 0.12, with 0.12 states per eV per atom at r²SCAN's Fermi level. The density of states is averaged over much less than 0.1 eV, and a mean over that range differs from it. The phonons that couple have a logarithmic mean of 16.1 meV and a root mean square of 20.6 meV, so λ⟨ω²⟩ = 50 meV². That product goes inversely as the mass of the atoms that move, so it weighs light atoms most, and compares the strength of scattering only between crystals of like masses. The highest phonon is 42.9 meV.", "Phonons under 18.1 meV give half of λ. By wavevector, the 13% of the zone that couples most strongly gives half. The three lowest of the 27 branches give 25%. By the atoms that move, Ti gives 0.03, Ir gives 0.05 and Ga gives 0.03.", "Transition: the isotropic Eliashberg equations give none down to 0.1 K with an assumed repulsion of μ* = 0.13, or even 0.10.", "The coupling makes the electrons 1 + λ = 1.12 times as heavy, and with that their heat capacity over the temperature is γ = 0.97 mJ/(mol K²) per formula unit. The bands alone give a plasma energy of E = 1.4 eV and a Fermi speed of v = 0.30 × 10⁶ m/s, in the mean over directions. With no isotropic transition, no gap, penetration depth or coherence length is given.", "With an eighth of the points on the mesh for the Fermi surface, λ comes out within 1%. The full mesh's density of states is within 3% of the converged one. The phonons' own mesh wasn't refined."], "on_the_method": {"known_error": "In our tests on 39 superconductors it gave 0.3 to 5.5 times the measured transition temperature, and typically 1.3 times, on 20 its λ was typically 1.5 times the value inferred from experiment, and a few metals that hardly superconduct, or don't, got transitions of up to 12 K. Those runs had passed the checks that this one failed."}}, "run_times": {"this_property": ["r²SCAN single point, 2 runs (9 atoms): 11 s (128 k-points) and 32 s (833 k-points) on 4 vCPUs (Intel Xeon).", "r²SCAN relaxation (9 atoms, 325 k-points, 3 steps): 26 s on 4 vCPUs (Intel Xeon).", "r²SCAN DFPT electron–phonon coupling with its ground state, Boltzmann resistivity and Eliashberg equations (9 atoms, 432 k-points, 16-point q-mesh, 5,488-point fine k- and q-mesh): 16 min on 60 vCPUs (Intel Xeon).", "Together these used 16 vCPU-hours."]}}